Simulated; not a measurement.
{"material": "Pbam Y₄C₅(110) on I4/mmm VNi₃(001)", "family": "joints between two conductors", "design": {"substrate": "VNi3", "film": "Y4C5", "fit": 1}, "method": "One abrupt interface between two stoichiometric slabs in vacuum, at 0 K, with the film strained to the substrate. Indices are on the axes of each space group's standard setting. Each crystal was relaxed beforehand in r²SCAN+rVV10 in VASP. The learned potential PET-MAD ranked its faces and endings, and with D3 chose the arrangement, and but for magnetic metals and some other magnets set the film's thinning and inner displacements and each slab's far face, which DFT holds as they are. r²SCAN+rVV10 in our DFT code (PAW, 480 eV, dipole correction) relaxed up to 6 Å on each side of the interface, and the same atoms of each slab alone, for up to three pairs of endings. The values are those of the pair with the highest work of separation less the cost of its two cuts, which is the potential's less what the bare slabs gain in DFT.", "check_against_measurements": {"summary": "The works were compared with published values for 30 pairs. The 6 pairs of solid elements, whose values rest on estimated surface energies, were 0.27 J/m² off (root mean square), but the 24 of a metal on a carbide, nitride or boride, mostly measured as liquid drops and then raised by 28% (the median by which the solid metals' calculated surface energies exceed their liquids' measured surface tensions), were 1.3 J/m² too high on average, and their differences hardly beat predicting none (1.15 against 1.26 J/m²). The work functions of 41 faces, nearly all of elements, were 0.31 eV off, and 0.11 eV too low on average. Works between other compounds, and the distance, are unchecked. About a fifth of the library was added after this comparison: most of its magnets, ordered alloys and semimetals, every crystal of over 24 atoms, and those with Pr, Nd or a noble gas.", "properties": {"work of separation": {"bar": "missed, with an error in a change of 1.18 J/m², against a bar of 0.45 and 1.44 for predicting no change", "least_change_taken_as_resolved": "1.45 J/m²"}, "contact potential": {"bar": "missed, with an error in a change of 0.41 eV, against a bar of 0.30 and 0.82 for predicting no change", "least_change_taken_as_resolved": "0.45 eV"}}}, "warnings": ["Nothing tests how far the two crystals would react in time, or whether this interface could be grown. Other faces, endings or oxygen contents can give very different values."], "substrate": {"formula": "VNi3", "space_group": "I4/mmm", "lattice_lengths_A": [3.484, 3.484, 7.109], "face": "(001)", "cells_in_the_ending": 1, "outer_planes_before_relaxing": "VNi, Ni₂ at 1.8 Å", "on_the_relaxed_bare_face": "each element's outermost atom lies at a depth of 0.0 Å for V and 0.1 Å for Ni", "bare_work_function_eV": 4.8}, "film": {"formula": "Y4C5", "space_group": "Pbam", "lattice_lengths_A": [6.567, 11.939, 3.661], "face": "(110)", "cells_in_the_ending": 1, "outer_planes_before_relaxing": "C, C at 0.4 Å, Y₂ at 0.8 Å, YC at 1.3 Å", "on_the_relaxed_bare_face": "each element's outermost atom lies at a depth of 0.0 Å for C and 0.6 Å for Y", "note": "The lattice lengths are the unstrained crystal's, and the bare levels the strained film's.", "bare_work_function_eV": 3.71}, "fit": "1 cell of Y₄C₅(110) on 4 of VNi₃(001), with [001] along [100], in 48.6 Å² and 100 atoms; the film is strained by +2.3% and −4.8% in the plane and +0.9% along its normal", "values": {"work_of_separation_J_per_m2": 3.26, "shortest_distance_across_A": 1.96, "contact_potential_eV": -1.09}, "standard_errors": {"work_of_separation_J_per_m2": 0.01, "contact_potential_eV": 0.1, "shortest_distance_across_A": 0.05}, "definitions": {"work_of_separation_J_per_m2": "The energy to part the interface into two relaxed slabs, with the film still strained.", "shortest_distance_across_A": "The shortest distance between an atom of the substrate and one of the film.", "contact_potential_eV": "The film's work function less the substrate's, on the bare faces that join.", "standard_errors": "Rough allowances for tied endings, a field in a slab, charge in r²SCAN's bands or a semimetal's gap on the k-mesh. They aren't statistical, and leave out the method's own error."}, "search": ["the learned potential PET-MAD, with D3's dispersion, relaxed 32 placings of 2 pairs of endings, and has a work of separation of 3.52 J/m² for this one", "VNi₃ ends, before relaxing and in one cell of its face, in VNi, Ni₂ at 1.8 Å", "Y₄C₅ ends, before relaxing and in one cell of its face, in C, C at 0.4 Å, Y₂ at 0.8 Å, YC at 1.3 Å"], "other_endings": ["in the same DFT with VNi₃ ending in Ni₂, VNi at 1.8 Å, which ranks 0.03 J/m² behind: contact potential −0.88 eV and work of separation 3.25 J/m², with a bare work function of 4.59 eV for VNi₃ and C–Ni nearest across (its joined cell's furthest atom, of Ni, moved 0.35 Å)", "another pair of endings ties with the first, in this ranking or in the potential's alone, so its values could have come first"], "bonding": "shortest distance across 1.96 Å (C–V, the film's atom first); contacts within 1.17 times their covalent radii and 0.7 Å of both atoms' shortest: C–V 8.2 per nm² at 1.96–2.35 Å, C–Ni 6.2 per nm² at 1.97–2.17 Å, Y–Ni 10.3 per nm² at 2.65–3.42 Å, Y–V 6.2 per nm² at 2.99–3.57 Å", "structure": {"cell_A": [[3.484, 0.0, 0.0], [0.0, 13.936, 0.0], [0.0, 0.0, 38.4]], "symbols": "Ni Ni V Ni Ni Ni V Ni Ni Ni V Ni Ni Ni V Ni Ni Ni V Ni Ni Ni V Ni Ni Ni V Ni Ni Ni V Ni Ni Ni V Ni Ni Ni V Ni Ni Ni V Ni Ni Ni V Ni Ni Ni V Ni Ni Ni V Ni Ni Ni V Ni Ni Ni V Ni C C Y Y C Y C Y C C Y C Y C Y Y C C C C Y Y C Y C Y C C Y C Y C Y Y C C", "substrate_atoms": 64, "positions_from_the_learned_potential_A": [[0.0, 1.74, 7.01], [1.74, 13.94, 7.01], [1.74, 1.74, 8.65], [3.48, 0.0, 8.66], [1.74, 13.94, 10.45], [0.0, 1.74, 10.45], [0.0, 0.0, 12.21], [1.74, 1.74, 12.21], [0.0, 1.74, 13.98], [1.74, 0.0, 13.98], [1.74, 1.76, 15.73], [0.0, 0.0, 15.72], [1.75, 0.04, 17.46], [0.01, 1.73, 17.5], [0.05, 0.02, 19.18], [1.77, 1.69, 19.41], [0.0, 5.23, 7.01], [1.74, 3.48, 7.01], [1.74, 5.23, 8.65], [3.48, 3.48, 8.66], [1.74, 3.48, 10.45], [0.0, 5.23, 10.45], [0.0, 3.48, 12.21], [1.74, 5.23, 12.21], [0.0, 5.23, 13.98], [1.74, 3.48, 13.98], [1.73, 5.22, 15.77], [3.48, 3.49, 15.76], [1.73, 3.46, 17.58], [3.47, 5.2, 17.55], [3.44, 3.38, 19.3], [1.75, 5.17, 19.5], [0.0, 8.71, 7.01], [1.74, 6.97, 7.01], [1.74, 8.71, 8.65], [3.48, 6.97, 8.66], [1.74, 6.97, 10.45], [0.0, 8.71, 10.45], [0.0, 6.97, 12.21], [1.74, 8.71, 12.21], [0.0, 8.71, 13.98], [1.74, 6.97, 13.98], [1.74, 8.71, 15.76], [3.48, 6.96, 15.78], [1.72, 6.95, 17.55], [0.03, 8.75, 17.53], [3.46, 7.0, 19.25], [1.82, 8.75, 19.26], [0.0, 12.19, 7.01], [1.74, 10.45, 7.01], [1.74, 12.19, 8.65], [3.48, 10.45, 8.66], [1.74, 10.45, 10.45], [0.0, 12.19, 10.45], [0.0, 10.45, 12.21], [1.74, 12.19, 12.21], [0.0, 12.19, 13.98], [1.74, 10.45, 13.98], [1.74, 12.18, 15.73], [0.0, 10.44, 15.75], [1.75, 10.45, 17.53], [0.01, 12.19, 17.47], [0.03, 10.58, 19.52], [1.75, 12.25, 19.09], [0.47, 7.77, 31.33], [0.47, 6.5, 31.39], [2.21, 13.27, 30.85], [0.46, 4.05, 30.72], [0.46, 1.6, 30.37], [0.47, 10.11, 30.32], [0.47, 0.45, 29.67], [2.21, 6.91, 29.64], [2.21, 11.47, 29.23], [2.2, 4.46, 29.15], [2.21, 2.0, 28.57], [0.47, 8.47, 28.58], [0.47, 12.69, 27.96], [0.46, 7.45, 27.72], [0.46, 4.82, 27.42], [2.21, 9.72, 27.37], [0.46, 2.45, 26.9], [0.46, 1.15, 26.57], [0.47, 11.13, 25.98], [0.47, 9.84, 25.6], [2.21, 2.61, 25.04], [0.51, 7.46, 25.04], [0.5, 4.85, 24.62], [0.42, 13.49, 24.55], [0.49, 3.87, 23.71], [2.21, 10.31, 24.02], [2.16, 0.78, 23.38], [2.27, 7.92, 23.42], [2.26, 5.49, 22.63], [0.41, 11.48, 22.69], [0.44, 2.03, 22.11], [0.25, 10.99, 21.44], [0.56, 8.42, 21.78], [2.08, 12.91, 21.61], [0.53, 6.16, 21.0], [0.03, 4.99, 20.41]], "relaxed_positions_A": [[0.0, 1.74, 7.01], [1.74, 13.94, 7.01], [1.74, 1.74, 8.65], [3.48, 0.0, 8.66], [1.74, 13.94, 10.45], [0.0, 1.74, 10.45], [0.0, 0.0, 12.21], [1.74, 1.74, 12.21], [0.0, 1.74, 13.98], [1.74, 0.0, 13.98], [1.74, 1.75, 15.73], [0.01, 0.0, 15.74], [1.75, 0.03, 17.49], [0.01, 1.73, 17.52], [0.07, 0.02, 19.21], [1.79, 1.66, 19.45], [0.0, 5.23, 7.01], [1.74, 3.48, 7.01], [1.74, 5.23, 8.65], [3.48, 3.48, 8.66], [1.74, 3.48, 10.45], [0.0, 5.23, 10.45], [0.0, 3.48, 12.21], [1.74, 5.23, 12.21], [0.0, 5.23, 13.98], [1.74, 3.48, 13.98], [1.74, 5.22, 15.77], [3.48, 3.48, 15.77], [1.74, 3.46, 17.58], [3.48, 5.21, 17.53], [3.44, 3.39, 19.3], [1.74, 5.18, 19.51], [0.0, 8.71, 7.01], [1.74, 6.97, 7.01], [1.74, 8.71, 8.65], [3.48, 6.97, 8.66], [1.74, 6.97, 10.45], [0.0, 8.71, 10.45], [0.0, 6.97, 12.21], [1.74, 8.71, 12.21], [0.0, 8.71, 13.98], [1.74, 6.97, 13.98], [1.75, 8.71, 15.76], [3.48, 6.97, 15.78], [1.73, 6.97, 17.54], [0.02, 8.75, 17.54], [3.47, 6.98, 19.24], [1.81, 8.76, 19.28], [0.0, 12.19, 7.01], [1.74, 10.45, 7.01], [1.74, 12.19, 8.65], [3.48, 10.45, 8.66], [1.74, 10.45, 10.45], [0.0, 12.19, 10.45], [0.0, 10.45, 12.21], [1.74, 12.19, 12.21], [0.0, 12.19, 13.98], [1.74, 10.45, 13.98], [1.75, 12.18, 15.73], [0.01, 10.44, 15.76], [1.76, 10.45, 17.53], [0.01, 12.19, 17.48], [0.03, 10.57, 19.55], [1.76, 12.22, 19.12], [0.44, 7.79, 31.36], [0.44, 6.52, 31.42], [2.19, 13.29, 30.87], [0.44, 4.07, 30.75], [0.44, 1.61, 30.4], [0.45, 10.13, 30.35], [0.45, 0.47, 29.7], [2.19, 6.93, 29.66], [2.18, 11.48, 29.26], [2.18, 4.48, 29.18], [2.18, 2.02, 28.59], [0.45, 8.49, 28.61], [0.45, 12.71, 27.98], [0.44, 7.47, 27.75], [0.44, 4.84, 27.44], [2.19, 9.73, 27.39], [0.44, 2.47, 26.93], [0.44, 1.17, 26.6], [0.44, 11.13, 26.03], [0.45, 9.86, 25.58], [2.18, 2.63, 25.05], [0.49, 7.46, 25.05], [0.47, 4.9, 24.62], [0.39, 13.5, 24.56], [0.46, 3.86, 23.77], [2.19, 10.28, 24.0], [2.13, 0.79, 23.42], [2.25, 7.9, 23.42], [2.21, 5.48, 22.64], [0.37, 11.57, 22.71], [0.4, 2.06, 22.12], [0.25, 11.0, 21.5], [0.54, 8.38, 21.77], [2.06, 13.02, 21.63], [0.51, 6.15, 21.01], [0.02, 4.97, 20.46]], "largest_force_eV_per_A": 0.036}, "run_times": ["structure search with the learned potential PET-MAD and D3 (100 atoms): 241 s on 16 vCPUs (AMD EPYC).", "r²SCAN+rVV10 relaxation of a slab in our DFT code, 5 runs (36 to 100 atoms): 64 to 877 s each on 16 vCPUs (Intel Xeon).", "r²SCAN+rVV10 single point of a slab in our DFT code, 5 runs (36 to 100 atoms): 36 to 352 s each on 16 vCPUs (Intel Xeon)."]}